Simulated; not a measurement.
{"formula": "Na4La3CeSe8", "space_group": "R-3m", "property": "Bader charges", "method": {"name": "r²SCAN+rVV10, with Bader's analysis of the density", "program": "our DFT code", "known_error": "In our tests on over 100 crystals, our DFT code's and VASP's mean charges of an element differed by 0.01 e in the median, and by about 0.3 e at most, in perchlorates, where our DFT code's match a calculation with all the electrons."}, "notes": ["A Bader charge is not an oxidation state: in a salt it's usually smaller, and in an alloy it also counts how the atoms share the space.", "Our own script averages the atoms' charges, and gives any maximum of the density on a bond between two like atoms of a non-metal or metalloid to those atoms.", "The remaining notes are on the crystal's structure and ground state.", "r²SCAN leaves the 4f electron of trivalent Ce at the Fermi level, which can make an insulator a metal. A partly filled 4f shell has several states in r²SCAN, and a calculation can end in one that is up to 0.1 eV per atom above the lowest.", "r²SCAN+rVV10 can choose the wrong magnetic order, or give one to a crystal that really has none."], "caution": "The crystal's structure or ground state is in some doubt; see the notes after the results.", "structure": {"cell": {"a": 8.678, "c": 20.52}, "sites": [["Na", "3a", 0, 0, 0], ["Na", "9e", 0.5, 0, 0], ["La", "9d", 0.5, 0, 0.5], ["Ce", "3b", 0, 0, 0.5], ["Se", "6c", 0, 0, 0.2476], ["Se", "18h", 0.1655, 0.8345, 0.5805]], "relaxed_in": "r²SCAN+rVV10", "starting_structure": "a calculated one from the Alexandria database"}, "values": {"mean_charges_e": {"Na": 0.86, "La": 1.84, "Ce": 1.81, "Se": -1.35}, "mean_basin_volumes_Å3": {"Na": 9.9, "La": 21.9, "Ce": 21.3, "Se": 39.9}}, "ground_state": {"method": "r²SCAN+rVV10", "program": "our DFT code", "energy_above_hull_meV_per_atom": 0, "magnetic_order": "ferromagnetic", "kind_of_order_is_decided_in_this_method": false}, "notes_on_the_results": {"notes": ["The remaining notes are on the crystal's structure and ground state.", "The magnetic order is undecided, since the lowest states are too close to rank with confidence. The spins lie 8.5 Å or more apart and hardly couple, so they would be paramagnetic at all but the lowest temperatures.", "Beside the open 4f shell of trivalent Ce, the gap in r²SCAN+rVV10 usually opens at the 4f levels, and one of this size was typically a third of HSE06's in our tests."]}, "run_times": {"this_property": ["Our DFT code, r²SCAN+rVV10 single point with Bader charges (16 atoms, 108 k-points, spin-polarised): 56 s on 16 vCPUs (Intel Xeon)."]}}